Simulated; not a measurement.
{"material": "amorphous Hf₀.₇Ga₀.₃O₁.₈₅ on In₂AsP", "family": "amorphous insulators on silicon, germanium and other cubic channels", "design": {"channel": "In2AsP", "host": "Hf", "guest": "Ga", "share": 0.3, "nitrogen": 0}, "what": "one periodic stack of amorphous Hf₀.₇Ga₀.₃O₁.₈₅ and In₂AsP(001), with two interfaces", "formula": "Ga16Hf37In48As20O110P20", "method": "A stack is periodic, with two abrupt interfaces on In₂AsP(001), and has no native oxide, interlayer, hydrogen or fixed charge. Both of the channel's faces end in In. The insulator has just enough extra anions to take the electrons of the faces' cut bonds. The channel is an unstrained, ordered cell of eight atoms, and not a random alloy. The insulator was melted and quenched between the faces by the learned potential PET-MAD, with every mass set to 25 u, under restraints that keep the channel whole, its back bonds free of anions, the anions apart and the film unpolarised. Then r²SCAN relaxed it for up to about eight steps at one k-point, with the channel's inner planes held, and lined up the two sides by the potentials at their atoms. The insulator's edges are medians over 6 cells of the glass alone, which PET-MAD quenched and r²SCAN relaxed. They are from PBE0 with 1/ε∞ of exact exchange, in one snapshot of PET-MAD's zero-point and 300 K vibrations. The channel's edges are HSE06's at r²SCAN's lattice, with the valence edge raised as spin–orbit coupling raises r²SCAN's. The code is our DFT code, but for the channel's lattice and spin–orbit shift and the glass's ε∞, which are VASP's.", "check_against_measurements": {"summary": "This method failed its check, against internal photoemission from one group on 12 channels and photoemission from seven groups on silicon. Between channels, a change in the insulator's conduction edge over the channel's valence edge was 0.68 eV off (root mean square), where 0.5 was allowed and predicting no change gives 0.70. A change of insulator was 0.69 eV off for electrons, against 0.64, and 0.87 for holes, against 0.92. Without silica, both were about twice as far off as predicting no change. Against internal photoemission, the conduction edges of insulators other than silica lay 0.5 eV too low on silicon, on average, and 0.5 eV too high on germanium. Barriers for holes were 0.7 eV too high on average, and Al₂O₃'s and HfO₂'s on silicon 0.9 to 2.3 eV too high. Nine of the alloy channels weren't compared, SiGe among them. The channel's gap, which the barrier for electrons subtracts, is unchecked, as are the density, the permittivity and the bonds.", "properties": {}}, "caveats": ["The potential feels no long-range field, and it sets where the ions near the interface end up, and so the interface's dipole. Melting eight pairs again in r²SCAN moved their mean barriers by up to 0.7 eV, and the standard errors leave that out.", "A stack has a gap if r²SCAN gives it over 0.3 eV at its one k-point. The others are averaged in, and the mean is unsound if they are the majority.", "By our own rule, a cell is partly crystallised if its cations' strongest Bragg peak is over half a perfect crystal's. Glassy ones have 0.15 to 0.4 of it, and some lie between.", "The hybrid's gaps of these glasses can miss those of real films by about 2 eV either way. Silica's is 9.9 eV against a measured 8.9 (Afanas'ev and Stesmans, 2000)."], "this_stack": {"electron_barrier_ev": 2.771, "hole_barrier_ev": 2.454, "r2scan_gap_at_one_k_point_ev": 1.445}, "mean_of_all_stacks": {"electron_barrier_ev": 2.627, "hole_barrier_ev": 2.598, "percent_with_a_gap": 100.0}, "partly_crystallised": false, "strongest_bragg_peak_of_the_cations": 0.338, "mean_atom_of_the_channel_faces": {"bonds_to_insulator_anions": 2.312, "bonds_to_insulator_cations": 0.312, "bonds_along_the_face": 0.0, "share_with_under_four_bonds": 0.0}, "largest_force_left_ev_angstrom": 0.108, "quench_ps": 13.8, "structure_from_learned_potential": {"lattice_angstrom": [[12.012, 0.0, 0.0], [0.0, 12.012, 0.0], [0.0, 0.0, 32.509]], "sites_fractional": [["In", 0.9999, 0.008, 0.4628], ["In", 0.2301, 0.2556, 0.4614], ["In", 0.9873, 0.4331, 0.4758], ["In", 0.2715, 0.7742, 0.4602], ["In", 0.5085, 0.0152, 0.4562], ["In", 0.7335, 0.2419, 0.4475], ["In", 0.4677, 0.45, 0.4652], ["In", 0.8087, 0.7699, 0.4681], ["P", 0.1174, 0.3801, 0.413], ["As", 0.3711, 0.1383, 0.4141], ["P", 0.1255, 0.8812, 0.4166], ["As", 0.3828, 0.6208, 0.4215], ["P", 0.6133, 0.3812, 0.4109], ["As", 0.8804, 0.1213, 0.4108], ["P", 0.6372, 0.8696, 0.4226], ["As", 0.8906, 0.6097, 0.4234], ["In", 0.007, 0.2528, 0.3672], ["In", 0.2469, 0.0033, 0.3696], ["In", 0.0031, 0.7461, 0.3718], ["In", 0.2462, 0.5043, 0.3706], ["In", 0.5027, 0.2499, 0.3664], ["In", 0.7427, 0.9925, 0.3697], ["In", 0.5111, 0.7512, 0.3726], ["In", 0.7499, 0.5086, 0.3711], ["P", 0.125, 0.125, 0.3233], ["As", 0.375, 0.375, 0.3233], ["P", 0.125, 0.625, 0.3233], ["As", 0.375, 0.875, 0.3233], ["P", 0.625, 0.125, 0.3233], ["As", 0.875, 0.375, 0.3233], ["P", 0.625, 0.625, 0.3233], ["As", 0.875, 0.875, 0.3233], ["In", 0.004, 0.0, 0.2771], ["In", 0.246, 0.25, 0.2771], ["In", 0.004, 0.5, 0.2771], ["In", 0.246, 0.75, 0.2771], ["In", 0.504, 0.0, 0.2771], ["In", 0.746, 0.25, 0.2771], ["In", 0.504, 0.5, 0.2771], ["In", 0.746, 0.75, 0.2771], ["P", 0.125, 0.375, 0.2309], ["As", 0.375, 0.125, 0.2309], ["P", 0.125, 0.875, 0.2309], ["As", 0.375, 0.625, 0.2309], ["P", 0.625, 0.375, 0.2309], ["As", 0.875, 0.125, 0.2309], ["P", 0.625, 0.875, 0.2309], ["As", 0.875, 0.625, 0.2309], ["In", 0.004, 0.25, 0.1847], ["In", 0.246, 0.0, 0.1847], ["In", 0.004, 0.75, 0.1847], ["In", 0.246, 0.5, 0.1847], ["In", 0.504, 0.25, 0.1847], ["In", 0.746, 0.0, 0.1847], ["In", 0.504, 0.75, 0.1847], ["In", 0.746, 0.5, 0.1847], ["P", 0.125, 0.125, 0.1386], ["As", 0.375, 0.375, 0.1386], ["P", 0.125, 0.625, 0.1386], ["As", 0.375, 0.875, 0.1386], ["P", 0.625, 0.125, 0.1386], ["As", 0.875, 0.375, 0.1386], ["P", 0.625, 0.625, 0.1386], ["As", 0.875, 0.875, 0.1386], ["In", 0.0094, 0.9978, 0.0907], ["In", 0.2443, 0.2528, 0.0898], ["In", 0.0029, 0.5011, 0.0903], ["In", 0.2385, 0.7547, 0.0939], ["In", 0.5013, 0.0058, 0.0945], ["In", 0.7543, 0.2441, 0.0941], ["In", 0.513, 0.4928, 0.0927], ["In", 0.7503, 0.7449, 0.0921], ["P", 0.125, 0.381, 0.0397], ["As", 0.379, 0.1274, 0.0444], ["P", 0.1353, 0.8804, 0.0424], ["As", 0.3586, 0.6115, 0.0533], ["P", 0.6522, 0.3795, 0.0491], ["As", 0.8778, 0.1237, 0.0438], ["P", 0.6338, 0.8878, 0.0526], ["As", 0.8717, 0.6185, 0.0412], ["In", 0.9925, 0.2585, 0.9963], ["In", 0.2895, 0.9737, 0.9953], ["In", 0.9945, 0.7633, 0.0012], ["In", 0.2248, 0.5342, 0.995], ["In", 0.5162, 0.2649, 0.0081], ["In", 0.7156, 0.0389, 0.9989], ["In", 0.4857, 0.762, 0.025], ["In", 0.7787, 0.4656, 0.9896], ["Hf", 0.2904, 0.1554, 0.7624], ["Hf", 0.143, 0.6498, 0.8181], ["Hf", 0.489, 0.7172, 0.7118], ["Hf", 0.2552, 0.5656, 0.7175], ["Ga", 0.8347, 0.2905, 0.8202], ["O", 0.9094, 0.4778, 0.5337], ["O", 0.3336, 0.1427, 0.858], ["O", 0.7487, 0.4232, 0.7973], ["O", 0.2834, 0.3105, 0.9103], ["Hf", 0.4359, 0.4393, 0.7776], ["O", 0.5193, 0.6515, 0.6519], ["O", 0.6653, 0.038, 0.871], ["O", 0.9202, 0.9207, 0.6727], ["Hf", 0.1669, 0.1339, 0.6607], ["Ga", 0.2342, 0.4618, 0.8961], ["O", 0.0932, 0.0442, 0.8703], ["O", 0.8767, 0.8033, 0.6018], ["O", 0.327, 0.8044, 0.7394], ["Hf", 0.9186, 0.2318, 0.7177], ["Hf", 0.8747, 0.5576, 0.8202], ["O", 0.2457, 0.0597, 0.9452], ["O", 0.8458, 0.3241, 0.4839], ["Ga", 0.399, 0.0737, 0.5988], ["O", 0.7658, 0.5924, 0.5958], ["O", 0.1079, 0.649, 0.9708], ["Hf", 0.9565, 0.9716, 0.7279], ["O", 0.5455, 0.7759, 0.7746], ["Hf", 0.5912, 0.2286, 0.7698], ["O", 0.879, 0.5717, 0.7556], ["Ga", 0.9159, 0.1453, 0.6082], ["O", 0.0794, 0.7325, 0.6717], ["O", 0.4751, 0.1535, 0.562], ["Ga", 0.1751, 0.3895, 0.8031], ["O", 0.8793, 0.7343, 0.5267], ["Hf", 0.0477, 0.6411, 0.9123], ["O", 0.4679, 0.4121, 0.9829], ["O", 0.1735, 0.5676, 0.5179], ["O", 0.5884, 0.0989, 0.7294], ["O", 0.4119, 0.2661, 0.7684], ["O", 0.9101, 0.4052, 0.8503], ["Hf", 0.267, 0.8924, 0.7879], ["Hf", 0.7241, 0.7725, 0.7643], ["Hf", 0.1026, 0.1858, 0.5472], ["Hf", 0.4878, 0.5275, 0.9441], ["O", 0.943, 0.2458, 0.7797], ["O", 0.8943, 0.6165, 0.9314], ["Hf", 0.9637, 0.679, 0.7188], ["O", 0.6887, 0.016, 0.6477], ["Hf", 0.936, 0.8984, 0.5512], ["O", 0.8568, 0.0102, 0.5887], ["O", 0.4204, 0.8999, 0.8195], ["Hf", 0.6993, 0.1496, 0.683], ["O", 0.4515, 0.9472, 0.6218], ["O", 0.724, 0.1858, 0.8048], ["O", 0.1947, 0.8141, 0.5162], ["Ga", 0.7511, 0.6281, 0.9147], ["O", 0.4855, 0.6989, 0.8868], ["Hf", 0.0263, 0.8975, 0.8582], ["O", 0.9851, 0.6645, 0.8466], ["Ga", 0.262, 0.9693, 0.5148], ["O", 0.4113, 0.8607, 0.9797], ["O", 0.2702, 0.7231, 0.5951], ["Hf", 0.5242, 0.9605, 0.7635], ["O", 0.6948, 0.7678, 0.9114], ["O", 0.0811, 0.4565, 0.913], ["O", 0.3227, 0.4898, 0.5832], ["O", 0.5176, 0.1846, 0.8951], ["Ga", 0.1594, 0.6863, 0.5534], ["O", 0.7501, 0.5547, 0.8652], ["O", 0.323, 0.6956, 0.6784], ["O", 0.3009, 0.4129, 0.8387], ["O", 0.1601, 0.2504, 0.7837], ["O", 0.8606, 0.919, 0.8663], ["O", 0.1862, 0.0444, 0.7958], ["O", 0.4319, 0.431, 0.6484], ["Hf", 0.5851, 0.2421, 0.5346], ["Hf", 0.9781, 0.3327, 0.9006], ["O", 0.3658, 0.0062, 0.7544], ["Hf", 0.4081, 0.2952, 0.8694], ["O", 0.5495, 0.3878, 0.5138], ["O", 0.2182, 0.9437, 0.6525], ["O", 0.2685, 0.4437, 0.7588], ["Hf", 0.6349, 0.4407, 0.8534], ["O", 0.2061, 0.3165, 0.5688], ["Ga", 0.8069, 0.9126, 0.6347], ["O", 0.9503, 0.006, 0.7986], ["O", 0.272, 0.1596, 0.7055], ["O", 0.6828, 0.8087, 0.6398], ["O", 0.1882, 0.604, 0.8741], ["O", 0.7218, 0.2748, 0.5634], ["O", 0.5008, 0.4314, 0.892], ["O", 0.8668, 0.6516, 0.6721], ["Hf", 0.7091, 0.6405, 0.6486], ["O", 0.5272, 0.0924, 0.8039], ["O", 0.072, 0.117, 0.607], ["O", 0.5322, 0.8821, 0.7048], ["O", 0.0814, 0.8504, 0.5853], ["O", 0.8029, 0.0744, 0.9378], ["O", 0.058, 0.8072, 0.9059], ["O", 0.5246, 0.6755, 0.9702], ["O", 0.0312, 0.6358, 0.5845], ["Ga", 0.5723, 0.914, 0.6504], ["O", 0.0861, 0.2969, 0.5006], ["O", 0.0308, 0.0298, 0.5267], ["O", 0.532, 0.334, 0.821], ["O", 0.8877, 0.8087, 0.7444], ["Ga", 0.2459, 0.4424, 0.5359], ["O", 0.7389, 0.2766, 0.729], ["O", 0.0975, 0.2655, 0.8606], ["O", 0.4191, 0.576, 0.737], ["O", 0.5169, 0.5526, 0.8157], ["O", 0.8844, 0.3539, 0.9567], ["Hf", 0.1912, 0.1577, 0.9043], ["O", 0.6697, 0.5207, 0.9434], ["Hf", 0.4619, 0.7117, 0.8274], ["O", 0.7659, 0.6877, 0.8095], ["O", 0.4493, 0.9284, 0.9004], ["O", 0.3131, 0.5307, 0.939], ["Ga", 0.0052, 0.7477, 0.6231], ["O", 0.6995, 0.9338, 0.7852], ["O", 0.8311, 0.0829, 0.7268], ["Hf", 0.4769, 0.0427, 0.8612], ["Hf", 0.3668, 0.5936, 0.6293], ["Ga", 0.8432, 0.3381, 0.5411], ["Ga", 0.2302, 0.8758, 0.601], ["O", 0.6414, 0.9308, 0.9547], ["Hf", 0.7897, 0.0367, 0.8246], ["Hf", 0.5282, 0.8162, 0.9325], ["O", 0.8925, 0.1698, 0.854], ["O", 0.6828, 0.4823, 0.6767], ["O", 0.2165, 0.1142, 0.5028], ["O", 0.6151, 0.1476, 0.4835], ["Hf", 0.0509, 0.1471, 0.8169], ["O", 0.1484, 0.2971, 0.6551], ["O", 0.2416, 0.5057, 0.6611], ["O", 0.6591, 0.6797, 0.7171], ["O", 0.1286, 0.6504, 0.7437], ["O", 0.3126, 0.1792, 0.6255], ["O", 0.5613, 0.3926, 0.7379], ["Hf", 0.6834, 0.1718, 0.9113], ["O", 0.9067, 0.3948, 0.7086], ["O", 0.7149, 0.3124, 0.8804], ["O", 0.0743, 0.5008, 0.8048], ["O", 0.3201, 0.384, 0.4905], ["O", 0.3745, 0.9163, 0.4814], ["Hf", 0.7661, 0.4467, 0.7302], ["O", 0.1184, 0.9004, 0.7364], ["O", 0.0613, 0.2188, 0.9388], ["O", 0.9463, 0.2419, 0.5646], ["O", 0.2851, 0.9897, 0.5699], ["Hf", 0.7908, 0.9072, 0.9246], ["Ga", 0.5563, 0.3901, 0.6765], ["Hf", 0.279, 0.3476, 0.6253], ["O", 0.8718, 0.9183, 0.4911], ["O", 0.3057, 0.7027, 0.8107], ["Hf", 0.2084, 0.8263, 0.6951], ["O", 0.8524, 0.1956, 0.656], ["O", 0.6307, 0.1798, 0.9712], ["O", 0.8838, 0.8602, 0.9692], ["Ga", 0.8846, 0.6111, 0.5616], ["O", 0.0417, 0.1158, 0.7062], ["O", 0.1262, 0.8229, 0.8167], ["O", 0.592, 0.2519, 0.6604]]}, "structure_after_r2scan": {"lattice_angstrom": [[12.012, 0.0, 0.0], [0.0, 12.012, 0.0], [0.0, 0.0, 32.509]], "sites_fractional": [["In", 0.0007, 0.0045, 0.4638], ["In", 0.2295, 0.2544, 0.4607], ["In", 0.9962, 0.4409, 0.4794], ["In", 0.2683, 0.7723, 0.4599], ["In", 0.5057, 0.0115, 0.4572], ["In", 0.734, 0.2417, 0.4487], ["In", 0.4638, 0.4468, 0.4674], ["In", 0.809, 0.7664, 0.4668], ["P", 0.114, 0.3787, 0.4139], ["As", 0.3728, 0.137, 0.4146], ["P", 0.1243, 0.8799, 0.4161], ["As", 0.3815, 0.6181, 0.4227], ["P", 0.6123, 0.3817, 0.4125], ["As", 0.879, 0.1183, 0.412], ["P", 0.6349, 0.867, 0.423], ["As", 0.8925, 0.6066, 0.423], ["In", 0.0042, 0.2506, 0.3679], ["In", 0.2471, 0.0035, 0.3698], ["In", 0.0015, 0.7446, 0.3717], ["In", 0.2449, 0.502, 0.3714], ["In", 0.5039, 0.2506, 0.367], ["In", 0.7414, 0.9914, 0.3702], ["In", 0.5084, 0.7492, 0.3729], ["In", 0.7494, 0.507, 0.3715], ["P", 0.125, 0.125, 0.3233], ["As", 0.375, 0.375, 0.3233], ["P", 0.125, 0.625, 0.3233], ["As", 0.375, 0.875, 0.3233], ["P", 0.625, 0.125, 0.3233], ["As", 0.875, 0.375, 0.3233], ["P", 0.625, 0.625, 0.3233], ["As", 0.875, 0.875, 0.3233], ["In", 0.004, 0.0, 0.2771], ["In", 0.246, 0.25, 0.2771], ["In", 0.004, 0.5, 0.2771], ["In", 0.246, 0.75, 0.2771], ["In", 0.504, 0.0, 0.2771], ["In", 0.746, 0.25, 0.2771], ["In", 0.504, 0.5, 0.2771], ["In", 0.746, 0.75, 0.2771], ["P", 0.125, 0.375, 0.2309], ["As", 0.375, 0.125, 0.2309], ["P", 0.125, 0.875, 0.2309], ["As", 0.375, 0.625, 0.2309], ["P", 0.625, 0.375, 0.2309], ["As", 0.875, 0.125, 0.2309], ["P", 0.625, 0.875, 0.2309], ["As", 0.875, 0.625, 0.2309], ["In", 0.004, 0.25, 0.1847], ["In", 0.246, 0.0, 0.1847], ["In", 0.004, 0.75, 0.1847], ["In", 0.246, 0.5, 0.1847], ["In", 0.504, 0.25, 0.1847], ["In", 0.746, 0.0, 0.1847], ["In", 0.504, 0.75, 0.1847], ["In", 0.746, 0.5, 0.1847], ["P", 0.125, 0.125, 0.1386], ["As", 0.375, 0.375, 0.1386], ["P", 0.125, 0.625, 0.1386], ["As", 0.375, 0.875, 0.1386], ["P", 0.625, 0.125, 0.1386], ["As", 0.875, 0.375, 0.1386], ["P", 0.625, 0.625, 0.1386], ["As", 0.875, 0.875, 0.1386], ["In", 0.0067, 0.9997, 0.0906], ["In", 0.2445, 0.2526, 0.0889], ["In", 0.0021, 0.5008, 0.0904], ["In", 0.239, 0.7538, 0.0934], ["In", 0.5022, 0.0039, 0.0933], ["In", 0.7534, 0.2445, 0.0928], ["In", 0.5118, 0.4924, 0.0913], ["In", 0.7474, 0.747, 0.0918], ["P", 0.1193, 0.3796, 0.0387], ["As", 0.3787, 0.1259, 0.0433], ["P", 0.1341, 0.8818, 0.0426], ["As", 0.3508, 0.6063, 0.0511], ["P", 0.6528, 0.3817, 0.0472], ["As", 0.869, 0.1155, 0.0424], ["P", 0.6281, 0.8816, 0.0494], ["As", 0.8688, 0.6181, 0.0424], ["In", 0.9836, 0.2532, 0.9972], ["In", 0.2877, 0.9734, 0.9945], ["In", 0.9866, 0.7694, 0.0038], ["In", 0.209, 0.5373, 0.9927], ["In", 0.5231, 0.2573, 0.0071], ["In", 0.7176, 0.0193, 0.9934], ["In", 0.4787, 0.7553, 0.0213], ["In", 0.7817, 0.4715, 0.987], ["Hf", 0.2899, 0.125, 0.7668], ["Hf", 0.1194, 0.6272, 0.8188], ["Hf", 0.4902, 0.6933, 0.7054], ["Hf", 0.2407, 0.5828, 0.7201], ["Ga", 0.8089, 0.271, 0.8196], ["O", 0.9064, 0.4713, 0.535], ["O", 0.3106, 0.134, 0.8557], ["O", 0.7297, 0.4056, 0.7945], ["O", 0.2596, 0.2949, 0.9115], ["Hf", 0.4188, 0.4272, 0.7716], ["O", 0.5154, 0.6301, 0.6473], ["O", 0.6318, 0.0295, 0.8609], ["O", 0.9057, 0.9002, 0.6713], ["Hf", 0.1597, 0.1261, 0.6619], ["Ga", 0.2126, 0.4544, 0.8959], ["O", 0.068, 0.0268, 0.8692], ["O", 0.8681, 0.7895, 0.6001], ["O", 0.2735, 0.7488, 0.7424], ["Hf", 0.902, 0.217, 0.7169], ["Hf", 0.8519, 0.5356, 0.8185], ["O", 0.2258, 0.0458, 0.9441], ["O", 0.8551, 0.3195, 0.4828], ["Ga", 0.3865, 0.0702, 0.5979], ["O", 0.7572, 0.5799, 0.5917], ["O", 0.0885, 0.6525, 0.9679], ["Hf", 0.9435, 0.9566, 0.7257], ["O", 0.5274, 0.7554, 0.7683], ["Hf", 0.5637, 0.2152, 0.7634], ["O", 0.8555, 0.5598, 0.7534], ["Ga", 0.906, 0.1345, 0.6065], ["O", 0.0817, 0.7261, 0.6742], ["O", 0.4661, 0.1483, 0.5615], ["Ga", 0.1611, 0.3748, 0.801], ["O", 0.8824, 0.7254, 0.525], ["Hf", 0.0157, 0.6347, 0.9119], ["O", 0.4535, 0.3999, 0.9838], ["O", 0.1492, 0.5522, 0.5174], ["O", 0.5691, 0.0799, 0.7255], ["O", 0.3886, 0.263, 0.7573], ["O", 0.8837, 0.3844, 0.8509], ["Hf", 0.242, 0.8629, 0.788], ["Hf", 0.7099, 0.7552, 0.7629], ["Hf", 0.0979, 0.1751, 0.5487], ["Hf", 0.4744, 0.5116, 0.9443], ["O", 0.9271, 0.2303, 0.779], ["O", 0.8687, 0.5835, 0.9338], ["Hf", 0.9503, 0.6653, 0.7192], ["O", 0.6748, 0.9983, 0.6452], ["Hf", 0.9326, 0.8862, 0.551], ["O", 0.8494, 0.9982, 0.588], ["O", 0.4051, 0.8801, 0.8151], ["Hf", 0.6856, 0.1324, 0.6805], ["O", 0.4387, 0.9367, 0.6161], ["O", 0.6921, 0.1715, 0.7995], ["O", 0.1873, 0.8067, 0.5158], ["Ga", 0.7286, 0.6069, 0.9122], ["O", 0.4832, 0.6975, 0.8804], ["Hf", 0.9929, 0.8891, 0.8522], ["O", 0.9594, 0.6401, 0.8467], ["Ga", 0.249, 0.9664, 0.5129], ["O", 0.4075, 0.8601, 0.9774], ["O", 0.2624, 0.7167, 0.5923], ["Hf", 0.5008, 0.939, 0.7569], ["O", 0.689, 0.7505, 0.9112], ["O", 0.0619, 0.448, 0.9141], ["O", 0.2894, 0.4833, 0.5839], ["O", 0.4938, 0.1682, 0.894], ["Ga", 0.1484, 0.6737, 0.5532], ["O", 0.7252, 0.5323, 0.8634], ["O", 0.3249, 0.7049, 0.6739], ["O", 0.2726, 0.4029, 0.8422], ["O", 0.1585, 0.2302, 0.7854], ["O", 0.8268, 0.9076, 0.8595], ["O", 0.1763, 0.0207, 0.7978], ["O", 0.4229, 0.4184, 0.6438], ["Hf", 0.5802, 0.2361, 0.535], ["Hf", 0.9611, 0.3253, 0.9016], ["O", 0.3344, 0.9541, 0.7449], ["Hf", 0.3838, 0.2831, 0.8713], ["O", 0.5489, 0.3835, 0.5151], ["O", 0.21, 0.9451, 0.6488], ["O", 0.2506, 0.4549, 0.7618], ["Hf", 0.6089, 0.4213, 0.8486], ["O", 0.21, 0.2903, 0.5716], ["Ga", 0.7948, 0.898, 0.6318], ["O", 0.9371, 0.9861, 0.7964], ["O", 0.2498, 0.1244, 0.7114], ["O", 0.6699, 0.7921, 0.6363], ["O", 0.1594, 0.6013, 0.8777], ["O", 0.7205, 0.2662, 0.562], ["O", 0.4845, 0.4182, 0.8911], ["O", 0.8697, 0.6443, 0.6665], ["Hf", 0.7062, 0.6256, 0.6446], ["O", 0.4656, 0.0823, 0.793], ["O", 0.0625, 0.1121, 0.6081], ["O", 0.5123, 0.8622, 0.6991], ["O", 0.0719, 0.8387, 0.5865], ["O", 0.7906, 0.0531, 0.9295], ["O", 0.977, 0.8012, 0.9051], ["O", 0.5032, 0.6686, 0.965], ["O", 0.0246, 0.6257, 0.5869], ["Ga", 0.5574, 0.8972, 0.6451], ["O", 0.1005, 0.3132, 0.5073], ["O", 0.0293, 0.0178, 0.5286], ["O", 0.5006, 0.3155, 0.8173], ["O", 0.8718, 0.7949, 0.7444], ["Ga", 0.2205, 0.4205, 0.5353], ["O", 0.7225, 0.2598, 0.7255], ["O", 0.0701, 0.2461, 0.8606], ["O", 0.4103, 0.5634, 0.7319], ["O", 0.4981, 0.5348, 0.8125], ["O", 0.8732, 0.3442, 0.9576], ["Hf", 0.168, 0.1434, 0.9038], ["O", 0.6513, 0.5074, 0.9452], ["Hf", 0.4454, 0.6972, 0.8231], ["O", 0.7457, 0.6709, 0.8089], ["O", 0.4289, 0.9202, 0.897], ["O", 0.2987, 0.5186, 0.9376], ["Ga", 0.9927, 0.7342, 0.6266], ["O", 0.6717, 0.9165, 0.7804], ["O", 0.8147, 0.0656, 0.7268], ["Hf", 0.4547, 0.0306, 0.8567], ["Hf", 0.351, 0.5873, 0.6276], ["Ga", 0.8414, 0.3312, 0.5395], ["Ga", 0.2209, 0.8712, 0.5978], ["O", 0.6352, 0.9196, 0.9478], ["Hf", 0.766, 0.023, 0.8179], ["Hf", 0.5169, 0.81, 0.9281], ["O", 0.864, 0.1442, 0.8481], ["O", 0.6756, 0.4675, 0.6721], ["O", 0.1965, 0.1082, 0.4974], ["O", 0.6119, 0.1457, 0.4836], ["Hf", 0.0356, 0.133, 0.8153], ["O", 0.1458, 0.2897, 0.6597], ["O", 0.2391, 0.5092, 0.665], ["O", 0.6581, 0.6622, 0.7133], ["O", 0.0927, 0.6226, 0.7492], ["O", 0.3102, 0.1711, 0.6305], ["O", 0.5518, 0.3821, 0.7336], ["Hf", 0.6628, 0.1491, 0.9066], ["O", 0.8913, 0.3799, 0.708], ["O", 0.6897, 0.2896, 0.8749], ["O", 0.0516, 0.4755, 0.8088], ["O", 0.3178, 0.3791, 0.4923], ["O", 0.3672, 0.9159, 0.4817], ["Hf", 0.7485, 0.431, 0.7277], ["O", 0.1033, 0.889, 0.7351], ["O", 0.0426, 0.2071, 0.9388], ["O", 0.9415, 0.2311, 0.5629], ["O", 0.266, 0.9951, 0.568], ["Hf", 0.7931, 0.8828, 0.9224], ["Ga", 0.5473, 0.3777, 0.6713], ["Hf", 0.2714, 0.3401, 0.627], ["O", 0.8714, 0.9127, 0.4906], ["O", 0.2838, 0.6857, 0.8154], ["Hf", 0.2055, 0.8322, 0.6931], ["O", 0.8387, 0.1788, 0.6546], ["O", 0.6256, 0.1644, 0.9679], ["O", 0.8611, 0.8629, 0.9768], ["Ga", 0.882, 0.6051, 0.5613], ["O", 0.0237, 0.1024, 0.7042], ["O", 0.0987, 0.8001, 0.8175], ["O", 0.5798, 0.2363, 0.658]]}, "definitions": "The barrier for holes is the channel's valence edge less the insulator's, and that for electrons is the insulator's conduction edge less the channel's. By our own rule, the glass's valence edge passes over one filled level for every 20 anions, which in oxides usually puts it 0.2 to 0.7 eV under the highest, and with nitrogen can put it further. Its conduction edge passes over up to as many empty levels that are spread over fewer than ten atoms.", "run_times": ["r²SCAN and HSE06 on the channel's crystal in our DFT code (8 atoms): 118 s on 16 vCPUs (AMD EPYC).", "melt, quench and vibrations of the glass with PET-MAD, 6 runs (114 atoms): 1,248 to 3,515 s each on 4 vCPUs (AMD EPYC, Intel Xeon).", "r²SCAN relaxation of the glass in our DFT code, 6 runs (114 atoms): 141 to 385 s each on 16 vCPUs (AMD EPYC).", "levels of the glass in our DFT code, once with HSE06 and twice with dielectric-dependent PBE0, 6 runs (114 atoms): 635 to 1,113 s each on 16 vCPUs (AMD EPYC, Intel Xeon).", "melt and quench of the insulator on the channel with PET-MAD, 10 runs (251 atoms): 736 to 4,495 s each on 16 vCPUs (AMD EPYC, Intel Xeon).", "r²SCAN relaxation of the stack in our DFT code, 10 runs (251 atoms): 392 to 1,135 s each on 16 vCPUs (AMD EPYC, Intel Xeon)."]}